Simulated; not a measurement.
{"formula": "MnO", "space_group": "Fm-3m", "property": "the elastic constants, and the bulk, shear and Young's moduli", "method": {"name": "small strains, starting from the crystal as relaxed in r²SCAN", "program": "our DFT code", "run_in": "r²SCAN", "as_run": ["Our DFT code strained the relaxed crystal, in r²SCAN."], "in_general": "The cell is strained slightly along each independent direction, its atoms are relaxed, and the elastic constants are read from the stresses, in the ground state's own method and magnetic order. The moduli are Hill's means for a dense polycrystal at 0 K. They say how a perfect crystal gives at first, and nothing of when it yields or breaks. Our DFT code, VASP or ABINIT gives the forces and stresses, and our own scripts fit the constants to them. Outside our DFT code they also relax the atoms, and they correct VASP's stress for its cutoff."}, "notes": ["Our DFT code strained the relaxed crystal, in r²SCAN."], "structure": {"cell": {"a": 4.414}, "sites": [["Mn", "4a", 0, 0, 0], ["O", "4b", 0.5, 0.5, 0.5]], "relaxed_in": "r²SCAN", "starting_structure": "a measured one from the Crystallography Open Database"}, "values": {"bulk_modulus_in_GPa": 165, "shear_modulus_in_GPa": 62, "Young's_modulus_in_GPa": 165}, "notes_on_the_results": {"notes": ["Elastic constants in GPa (atoms relaxed under strains of about 1%, averaged over magnetic domains): C₁₁ = 230, C₁₂ = 133, C₄₄ = 72.8.", "A polycrystal, by Hill's mean: bulk modulus 165 GPa, shear modulus 61.8 GPa, Young's modulus 165 GPa, Poisson's ratio 0.33."]}, "run_times": {"this_calculation": ["Our DFT code, r²SCAN relaxation in a fixed cell for the elastic constants, 4 runs (4 atoms, 500 k-points, spin-polarised, 1 step): 3 to 9 s each on 16 vCPUs, summing to 22 s.", "Our DFT code, r²SCAN relaxation in a fixed cell for the elastic constants (4 atoms, 500 k-points, spin-polarised, 1 step): 4 s on 4 vCPUs (Intel Xeon).", "Together these used 6.1 vCPU-minutes."]}}